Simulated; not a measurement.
{"material": "Ti2Be17", "space_group": "R-3m (166)", "method": "Plane-wave PAW DFT in our DFT code, on a perfect, fully ordered crystal, which may really be disordered, or stable only at another pressure or temperature. The main method, r²SCAN, relaxed it at 0 K within its space group, and searched its primitive cell for a lower electronic or magnetic state. Its Fermi surface is in r²SCAN, PBEsol, LAK (the meta-GGA of Lebeda, Aschebrock and Kümmel) and HSE06, all from that structure and any moments, with no further search. Spin–orbit coupling is left out unless it's named. The interpolated bands were cut into sheets at a row of energies, for a thermal mean at 295 K, and Chambers's formula was summed over the electrons' semiclassical orbits on them, without magnetic breakdown. Except in any section on phonons, the scattering isn't calculated. Every state is assumed to have either the same mean free path λ or the same relaxation time, whose size then cancels from the weak-field Hall coefficient. In r²SCAN, PBEsol, LAK and HSE06 the sheets are the program's coarser ones, since the run with the usual ones failed. The Hall tensors for assumed scattering in r²SCAN, PBEsol, LAK and HSE06, at 295 K, and any bands' parts of them, come instead from further runs, in which our own code summed the weak-field limit of Chambers's formula over the sheets' triangles, with no orbits. Those sheets were cut at the usual accuracy, though in PBEsol, LAK and HSE06 without the program's optional refinement.", "definitions": "The Hall tensor R is that of E = (R B) × J, and is negative for electrons. Its mean is a third of its trace. The Hall density is 1/|eR|, from that mean, and counts the carriers only for a single round pocket. ρλ is the resistivity times an equal path, and its mean is that of the mean conductivity. The Hall mobility is the size of the mean R over the mean resistivity, so in an anisotropic metal it mixes directions. It's left out where the anisotropy is extreme, or puts it above the mobility for every choice of axes. The ballistic conductance is per area of the named plane. x lies along a, y in the plane of a and b, and z at right angles to both.", "tests": "Our tests, as shares of a Hall tensor's largest component (or of 0.5e-10 m³/C, if that is more), for assumed scattering: in the main method, finer meshes and sheets moved about 4,000 metals' tensors at 0 K by a median 0.3%, about one in 100 by over 10%, and the worst by 56%. Our own sum over the triangles stands in for the orbits where the usual sheets failed, where ρλ differs over tenfold between directions, or where the tensors at 0 and 295 K lie very far apart. In PBEsol, VASP with BoltzTraP2 repeated 131 cells of up to 8 atoms within a median 2.5% for equal paths and 5% for equal times, though a tenth were over about 20% off, and the worst 73%. The finer settings moved the mean transverse magnetoresistance at 100 T nm by a median 0.3% of itself and up to 20%, where it's over 0.001%. HSE06's k-mesh is twice as coarse as the others', and neither it nor the phonons' meshes were tested.", "lab_check": "Our Hall coefficients missed their lab check, which was fixed beforehand for equal paths. In 15 nonmagnetic compounds at room temperature, two of them silicides and none an aluminide, the main method's differed from the measured ones by a median 59%, with one sign wrong, and 5 of 14 elements' signs were wrong too. For equal times the compounds' differed by 57%, with no sign wrong. With the phonons' own scattering they differed by 39%, with no sign wrong, in the 14 that gave a value. Most of the measurements are of films or were read off figures, and three doubtful ones were left out. Other studies of three of our worst misses, which we looked for only afterwards, differ from those used by up to tenfold and lie nearer to ours, so these figures may overstate our errors up to twofold.", "series": ["The Be–Ti system: Hall coefficients", "Crystals in R-3m with 2+3+6+6 Be and 2 X in the primitive cell: Hall coefficients"], "doubts": ["Some of these results are doubtful; see the notes after them."], "with_the_phonons'_scattering": "Its phonons weren't calculated, so its stability is unchecked too.", "Hall_coefficient_at_295_K_for_assumed_scattering_1e-10_m3_C": {"r²SCAN": {"equal_mean_free_paths": {"field along a": 3.44, "field along c": 1.87, "mean": 2.92}, "equal_relaxation_times": {"field along a": 3.68, "field along c": 0.992, "mean": 2.79}}, "PBEsol": {"equal_mean_free_paths": {"field along a": 3.18, "field along c": 1.49, "mean": 2.61}, "equal_relaxation_times": {"field along a": 3.64, "field along c": 0.593, "mean": 2.62}}, "LAK": {"equal_mean_free_paths": {"field along a": 3.7, "field along c": 1.89, "mean": 3.1}, "equal_relaxation_times": {"field along a": 3.96, "field along c": 1.18, "mean": 3.04}}, "HSE06": {"equal_mean_free_paths": {"field along a": 3.84, "field along c": 2.13, "mean": 3.27}, "equal_relaxation_times": {"field along a": 4.21, "field along c": 1.38, "mean": 3.26}}}, "its_mean_for_equal_paths": {"sign": "All 4 methods with a value have it positive, though they share that assumption.", "range_across_methods_1e-10_m3_C": 0.66, "as_percent_of_their_mean_size": 22.0}, "from_that_mean": {"r²SCAN": {"sign": "as of holes", "Hall_density_1e22_per_cm3": 2.14, "Hall_density_per_atom": 0.188, "Hall_mobility_for_each_nm_of_path_cm2_V_s": 1.67}, "PBEsol": {"sign": "as of holes", "Hall_density_1e22_per_cm3": 2.39, "Hall_density_per_atom": 0.209, "Hall_mobility_for_each_nm_of_path_cm2_V_s": 1.49}, "LAK": {"sign": "as of holes", "Hall_density_1e22_per_cm3": 2.02, "Hall_density_per_atom": 0.177, "Hall_mobility_for_each_nm_of_path_cm2_V_s": 1.76}, "HSE06": {"sign": "as of holes", "Hall_density_1e22_per_cm3": 1.91, "Hall_density_per_atom": 0.167, "Hall_mobility_for_each_nm_of_path_cm2_V_s": 1.85}}, "by_band_in_r²SCAN_for_equal_paths": {"about": "The bands near the Fermi level, upwards in energy, but for those with next to no part. Two that a screw axis sticks together on a face of the zone count as one.", "bands": [{"percent_of_the_conductivity": 0.1, "part_of_the_mean_Hall_coefficient_1e-10_m3_C": 0.079}, {"percent_of_the_conductivity": 54.6, "part_of_the_mean_Hall_coefficient_1e-10_m3_C": 6.29}, {"percent_of_the_conductivity": 45.4, "part_of_the_mean_Hall_coefficient_1e-10_m3_C": -3.45}]}, "magnetoresistance": {"about": "The rise of the resistivity in a field, in % and to no finer than 0.001, for equal paths. It depends only on the field times the path. A mean is over fields and currents along x, y and z. These values have no lab check.", "transverse_mean": {"r²SCAN": {"100 T nm": 2.9, "1000 T nm": 58.0}, "PBEsol": {"100 T nm": 2.9, "1000 T nm": 58.0}, "LAK": {"100 T nm": 2.9, "1000 T nm": 58.0}, "HSE06": {"100 T nm": 2.9, "1000 T nm": 57.0}}, "longitudinal_mean": {"r²SCAN": {"100 T nm": 1.5, "1000 T nm": 27.0}, "PBEsol": {"100 T nm": 1.5, "1000 T nm": 27.0}, "LAK": {"100 T nm": 1.5, "1000 T nm": 27.0}, "HSE06": {"100 T nm": 1.5, "1000 T nm": 27.0}}, "in_r²SCAN_at_100_T_nm": {"field along x": {"current along x": 1.6, "current along y": 2.5, "current along z": 2.9}, "field along y": {"current along x": 2.5, "current along y": 1.5, "current along z": 2.9}, "field along z": {"current along x": 3.2, "current along y": 3.2, "current along z": 1.5}}}, "Fermi_surface": {"r²SCAN": {"rho_lambda_1e-16_ohm_m2": {"along a": 17.2, "along c": 18.1, "mean": 17.5}, "mean_speed_1e5_m_s": 5.48, "ballistic_conductance_1e15_S_m2": {"(0001)": 0.41, "(10-10)": 0.436, "(11-20)": 0.428, "(10-11)": 0.426}}, "PBEsol": {"rho_lambda_1e-16_ohm_m2": {"along a": 17.3, "along c": 18.1, "mean": 17.5}, "mean_speed_1e5_m_s": 5.1, "ballistic_conductance_1e15_S_m2": {"(0001)": 0.41, "(10-10)": 0.434, "(11-20)": 0.426, "(10-11)": 0.425}}, "LAK": {"rho_lambda_1e-16_ohm_m2": {"along a": 17.3, "along c": 18.1, "mean": 17.6}, "mean_speed_1e5_m_s": 5.63, "ballistic_conductance_1e15_S_m2": {"(0001)": 0.409, "(10-10)": 0.433, "(11-20)": 0.425, "(10-11)": 0.423}}, "HSE06": {"rho_lambda_1e-16_ohm_m2": {"along a": 17.5, "along c": 18.1, "mean": 17.7}, "mean_speed_1e5_m_s": 6.25, "ballistic_conductance_1e15_S_m2": {"(0001)": 0.408, "(10-10)": 0.429, "(11-20)": 0.422, "(10-11)": 0.421}}}, "at_0_K": {"Hall_coefficient_1e-10_m3_C": {"r²SCAN": {"equal_mean_free_paths": {"field along a": 3.86, "field along c": 3.84, "mean": 3.86}, "equal_relaxation_times": {"field along a": 3.91, "field along c": 2.2, "mean": 3.34}}}, "largest_change_of_a_component_with_finer_meshes_and_sheets_in_r²SCAN": {"equal_mean_free_paths": {"1e-10_m3_C": 0.008, "percent_of_the_largest_component": 0.2}, "equal_relaxation_times": {"1e-10_m3_C": 0.017, "percent_of_the_largest_component": 0.4}}}, "copper_calculated_likewise": {"Hall_coefficient_at_295_K_1e-10_m3_C": {"with_the_phonons'_scattering": {"r²SCAN": -0.399, "PBEsol": -0.389, "RPBE": -0.477}, "equal_mean_free_paths": {"r²SCAN": -0.357, "PBEsol": -0.358, "LAK": -0.35, "HSE06": -0.375}, "equal_relaxation_times": {"r²SCAN": -0.452, "PBEsol": -0.453, "LAK": -0.444, "HSE06": -0.472}}, "transverse_magnetoresistance_at_100_T_nm_percent": {"r²SCAN": 0.027, "PBEsol": 0.027, "LAK": 0.027, "HSE06": 0.028}}, "structure_in_r²SCAN": {"conventional_cell": {"lengths_A": [7.3328, 7.3328, 10.7278], "angles_deg": [90.0, 90.0, 120.0]}, "primitive_vectors_A": [[3.6664, 2.1168, 3.5759], [-3.6664, 2.1168, 3.5759], [0.0, -4.2336, 3.5759]], "fractional_sites": [["Ti", 0.3363, 0.3363, 0.3363], ["Ti", 0.6637, 0.6637, 0.6637], ["Be", 0.0988, 0.0988, 0.0988], ["Be", 0.9012, 0.9012, 0.9012], ["Be", 0.0, 0.0, 0.5], ["Be", 0.5, 0.0, 0.0], ["Be", 0.0, 0.5, 0.0], ["Be", 0.2952, 0.7048, 0.0], ["Be", 0.0, 0.2952, 0.7048], ["Be", 0.7048, 0.0, 0.2952], ["Be", 0.7048, 0.2952, 0.0], ["Be", 0.0, 0.7048, 0.2952], ["Be", 0.2952, 0.0, 0.7048], ["Be", 0.6535, 0.16, 0.6535], ["Be", 0.6535, 0.6535, 0.16], ["Be", 0.16, 0.6535, 0.6535], ["Be", 0.3465, 0.84, 0.3465], ["Be", 0.84, 0.3465, 0.3465], ["Be", 0.3465, 0.3465, 0.84]]}, "notes_on_the_results": {"doubts": ["In HSE06 the program warned of a possible lower state, with a gap or unpaired spins, though true metals can get that warning too. None was searched for."]}, "run_times": ["r²SCAN relaxation of the crystal, with a search for lower electronic states, in our DFT code (19 atoms): 52 s on 32 vCPUs (AMD EPYC).", "r²SCAN Fermi sheets at 295 K, with their orbits in a magnetic field, in our DFT code, in which at least one calculation stopped for want of memory: 33 s on 16 vCPUs (AMD EPYC).", "r²SCAN Fermi sheets at 295 K, with their orbits in a magnetic field, in our DFT code (19 atoms): 196 s on 16 vCPUs (Intel Xeon).", "r²SCAN Fermi sheets at 0 K, with their orbits in a magnetic field, in our DFT code, 2 runs (19 atoms): 21 to 114 s each on 16 vCPUs (AMD EPYC, AMD EPYC 9755).", "PBEsol Fermi sheets at 295 K, with their orbits in a magnetic field, in our DFT code, in which at least one calculation stopped for want of memory: 39 s on 16 vCPUs (AMD EPYC).", "PBEsol Fermi sheets at 295 K, with their orbits in a magnetic field, in our DFT code (19 atoms): 94 s on 16 vCPUs (Intel Xeon).", "LAK Fermi sheets at 295 K, with their orbits in a magnetic field, in our DFT code, in which at least one calculation stopped for want of memory: 52 s on 16 vCPUs (Intel Xeon).", "LAK Fermi sheets at 295 K, with their orbits in a magnetic field, in our DFT code (19 atoms): 140 s on 16 vCPUs (Intel Xeon).", "HSE06 Fermi sheets at 295 K, with their orbits in a magnetic field, in our DFT code, in which at least one calculation stopped for want of memory: 89 s on 16 vCPUs (Intel Xeon).", "HSE06 Fermi sheets at 295 K, with their orbits in a magnetic field, in our DFT code (19 atoms): 48 s on 16 vCPUs (AMD EPYC).", "r²SCAN Fermi sheets at 295 K, for the sum over their triangles, in our DFT code (19 atoms): 272 s on 16 vCPUs (AMD EPYC).", "PBEsol Fermi sheets at 295 K, for the sum over their triangles, in our DFT code (19 atoms): 45 s on 16 vCPUs (Intel Xeon).", "LAK Fermi sheets at 295 K, for the sum over their triangles, in our DFT code (19 atoms): 32 s on 16 vCPUs (Intel Xeon).", "HSE06 Fermi sheets at 295 K, for the sum over their triangles, in our DFT code (19 atoms): 38 s on 16 vCPUs (AMD EPYC)."]}